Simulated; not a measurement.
{"formula": "CaCdSi2O6", "space_group": "P-1", "property": "relaxed structure and formation energy", "method": {"name": "r²SCAN", "program": "dft", "known_error": "On oxides and halides in our tests, it missed measured formation enthalpies by 0.07 eV per atom and volumes by 1% on average. Its competing phases and elements may have used any of our builds. Put on one zero, their energies agreed within 0.13 meV per atom in nine of ten, but about one magnetic run in fifty ended in another state."}, "notes": ["A learned potential took the relaxation's first steps, and DFT finished it. No distortion of lower symmetry was looked for, except any that an order of spins or orbitals brings, so the crystal may be unstable against one.", "The hull is built from a list of measured and predicted phases of these elements, in the same method. Most of those were relaxed by a learned potential and then loosely by DFT, which in a few left the potential's cell as it was.", "A label such as Ca1 counts that element's sites, in the structure's order.", "The formation energy is relative to fcc Ca, hcp Cd, diamond Si and O₂ molecules.", "Our list of phases has no other structure of this formula, so none was compared.", "The gap in r²SCAN is typically 20 to 30% too narrow, by our tests."], "values": {"formation_energy_eV_per_atom": -2.823, "energy_above_hull_meV_per_atom": 0, "cohesive_energy_eV_per_atom": 5.78, "band_gap_eV": 4.2, "gap_is_direct": false, "least_direct_gap_eV": 4.32, "density_g_per_cm3": 3.9, "volume_Å3_per_atom": 12.96, "magnetic_order": "none", "dimensions_of_bonding": 3, "is_polar": false, "nearest_neighbours_Å": {"Si–O": 1.59, "Cd–O": 2.17, "Ca–O": 2.3}, "neighbours": {"Ca1": "8 O (6 at 2.37 to 2.42 and 2 at 2.88 Å)", "Ca2": "6 O at 2.30 to 2.48 Å [CaO₆ octahedron, angles 64 to 111°; 1 more O at 3.12 Å]", "Cd1": "6 O (4 at 2.31 and 2 at 2.32 Å) [CdO₆ octahedron, angles 81 to 99°]", "Cd2": "6 O at 2.17 to 2.59 Å [CdO₆ octahedron, uneven bonds, angles 65 to 107°]", "Si1, Si2 and Si3": "4 O at 1.59 to 1.67 Å [SiO₄ tetrahedron, angles 103 to 122°]", "O1": "2 Si at 1.63 Å (153° apart) and 1 Ca at 2.88 Å", "O2": "2 Si at 1.65 and 1.67 Å (140° apart) and 1 Ca at 2.39 Å", "O3 and O4": "1 Si at 1.61 to 1.62 Å, 2 Ca at 2.30 to 2.48 Å and 1 Cd at 2.31 to 2.42 Å", "O5 and O6": "1 Si at 1.59 to 1.60 Å, 1 Cd at 2.17 to 2.23 Å and 1 Ca at 2.30 to 2.37 Å", "O7 and O8": "1 Si at 1.61 to 1.62 Å, 2 Cd at 2.26 to 2.59 Å and 1 Ca at 2.42 to 2.44 Å", "O9": "2 Si at 1.65 and 1.66 Å (141° apart) and 1 Cd at 2.42 Å"}, "shortest_distances_of_other_pairs_Å": {"Cd–Si": 3.03, "Ca–Si": 3.09, "Si–Si": 3.12, "Ca–Cd": 3.48, "Cd–Cd": 3.56, "Ca–Ca": 3.58}, "lowest_mixture_of_other_formulas": [{"formula": "CaSiO3", "space_group": "P-1", "share_of_atoms": 0.5, "formation_energy_eV_per_atom": -3.277, "structure_is_from": "the Materials Project"}, {"formula": "CdSiO3", "space_group": "P2_1/c", "share_of_atoms": 0.5, "formation_energy_eV_per_atom": -2.365, "structure_is_from": "the Materials Project"}], "energy_above_that_mixture_meV_per_atom": -2}, "structure": {"cell": {"a": 7.306, "b": 7.881, "c": 7.858, "alpha": 79.7, "beta": 76.03, "gamma": 62.62}, "sites": [["Ca", "1a", 0, 0, 0], ["Ca", "2i", 0.0578, 0.2599, 0.2976], ["Cd", "1d", 0.5, 0, 0], ["Cd", "2i", 0.45, 0.7489, 0.6933], ["Si", "2i", 0.1811, 0.2371, 0.6836], ["Si", "2i", 0.2512, 0.7661, 0.3171], ["Si", "2i", 0.3011, 0.4569, 0.8971], ["O", "2i", 0.0647, 0.7161, 0.2955], ["O", "2i", 0.1719, 0.4145, 0.7742], ["O", "2i", 0.1824, 0.6859, 0.9036], ["O", "2i", 0.2267, 0.9605, 0.1936], ["O", "2i", 0.2328, 0.7784, 0.5213], ["O", "2i", 0.2736, 0.2409, 0.4777], ["O", "2i", 0.2907, 0.0404, 0.8022], ["O", "2i", 0.3257, 0.3141, 0.073], ["O", "2i", 0.4678, 0.5862, 0.2317]], "relaxed_in": "r²SCAN", "before_relaxation": {"source": "a guess, made by putting other elements into another crystal's structure, and relaxing or resizing it with learned potentials", "space_group": "P-1", "cell": {"a": 7.311, "b": 7.878, "c": 7.88, "alpha": 79.46, "beta": 75.83, "gamma": 62.72}, "sites": [["Ca", "1a", 0, 0, 0], ["Ca", "2i", 0.0588, 0.2594, 0.2961], ["Cd", "1d", 0.5, 0, 0], ["Cd", "2i", 0.4486, 0.7507, 0.6904], ["Si", "2i", 0.1822, 0.2366, 0.6835], ["Si", "2i", 0.25, 0.7656, 0.316], ["Si", "2i", 0.3023, 0.4569, 0.8958], ["O", "2i", 0.0641, 0.716, 0.2926], ["O", "2i", 0.1751, 0.4141, 0.7718], ["O", "2i", 0.1844, 0.6859, 0.902], ["O", "2i", 0.2268, 0.9603, 0.1923], ["O", "2i", 0.231, 0.7781, 0.5198], ["O", "2i", 0.2738, 0.2382, 0.4775], ["O", "2i", 0.2911, 0.04, 0.8024], ["O", "2i", 0.3246, 0.3143, 0.0717], ["O", "2i", 0.4662, 0.5852, 0.2316]]}}, "notes_on_the_results": {"notes": ["Through its 8 O, Ca1 shares edges with 2 Ca, 4 Cd and 4 Si, and corners with 2 Si. Through its 6 O, Ca2 shares edges with 1 Ca, 3 Cd and 1 Si, and corners with 5 Si. Through its 6 O, Cd1 shares edges with 4 Ca and 2 Cd, and corners with 6 Si. Through its 6 O, Cd2 shares edges with 3 Ca, 1 Cd and 1 Si, and corners with 5 Si. Through their 4 O, Si1 and Si2 each share an edge with 1 Ca, and corners with 2 Ca, 3 Cd and 2 Si (Si–O–Si 140 to 153°). Through its 4 O, Si3 shares edges with 1 Ca and 1 Cd, and corners with 2 Ca, 2 Cd and 2 Si (Si–O–Si 140 to 141°).", "The relaxed crystal is itself among the listed phases, one built by analogy with a form of CaMnSi₂O₆.", "No moments survive from a start with parallel spins.", "The band gap is indirect, from the zone-boundary point k = (0.5, 0, 0) to Γ. The least direct gap lies at Γ. Here k is in the reciprocal axes of the conventional cell."]}, "run_times": {"relaxation_and_ground_state": ["The learned potential PET-MAD, first guess at the structure, which DFT may not use (30 atoms): 11 s on 4 vCPUs (AMD EPYC).", "r²SCAN single point, 2 runs (30 atoms): 8 s (36 k-points, spin-polarised) and 27 s (120 k-points) on 16 vCPUs.", "r²SCAN relaxation (30 atoms, 36 k-points, 5 steps): 7 s on 16 vCPUs (AMD EPYC).", "r²SCAN single point with band energies, 2 runs (30 atoms, 36 k-points): 20 s (bands at 21 k-points) and 27 s (bands at 117 k-points) on 16 vCPUs.", "Together these used 24 vCPU-minutes."]}}